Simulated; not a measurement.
{"material": "amorphous SiO₂/largely crystalline HfO₂ with an oxide layer of Ta, at 10.9×10¹⁴ cations/cm²", "family": "thinner and thicker dipole layers between amorphous silica and largely crystalline hafnia", "design": {"dopant": "Ta", "codopant": null, "share": 50, "cations": 12}, "added_cations_1e14_per_cm2": {"Ta": 10.88}, "method": "Learned potentials made this structure. NEP89 quenched the two films, and PET-MAD relaxed them, and then, with every mass set to 25 u, melted the middle of the stack at 5000 K, held it at 3200 K for 4.5 ps, cooled it to 1400 K in 9 ps and then to 100 K, and relaxed it. r²SCAN at 500 eV (PAW, Γ point, dipole correction) then relaxed it for up to 12 steps, towards 0.12 eV/Å. Atoms tagged 0 stayed where the potentials put them, and those tagged 2 moved as one body. The undoped stacks' and crystalline oxides' values were calculated beforehand in the DFT code, with the same PAW files. A threshold shift is the vacuum step of a blank, which is the same stack with a layer of HfO₂, less this stack's. The blank's layer has as many cations as this one. What HSE06 adds to the blank is taken from a blank with eight. No cell was tested for whether bonds still join the silica to the hafnia.", "check_against_measurements": "At this dose the method failed its check. With La, Al and Y, mean shifts from the blank were 0.37 V off, where predicting no shift gives 0.29, though the three came out in the measured order. From the stack with no layer, which wasn't the check's zero, they were 0.20 V off. The measured values were interpolated or scaled from other doses, and the other elements and quantities are unchecked at this one. Measured with Ta alone, in other stacks: about +0.1 V from a cap of unknown dose (Sato et al., VLSI Symposium 2008).", "limits": "There is no silicon channel, gate metal or fixed charge, and the layer was put at the interface by hand. The potentials have no explicit long-range electrostatics. PET-MAD's energies favour large dipoles more than r²SCAN's do, so it probably exaggerates differences between layers. The slab's free faces can set its gap. The melt's height is fixed by an assumed volume for each oxide, which the added thickness mostly repeats.", "note": "This is one small glass. Its step scatters from glass to glass by 0.6 to 1.2 V, depending on the layer, so only the mean of many is a prediction. A state's shares are as the DFT code divides it among the atoms, and another division would give other shares.", "zero_of_the_shifts": "The blank only adds HfO₂ to HfO₂, which should shift nothing, yet its vacuum step lies 0.41 ± 0.05 V from that of the stack with no layer, for an unknown cause. So the zero of these shifts is unsure by about that much, and those from the blank were mostly more negative than the measured ones. This layer's mean shift is negative from the blank and positive from the stack with no layer, so the calculation doesn't show which way it moves a threshold.", "threshold_shift_of_all_cells_V": {"mean": -0.365, "standard_error": 0.061, "cells": 128, "mean_from_the_stack_with_no_layer": 0.045}, "r2SCAN": {"vacuum_step_hafnia_less_silica_eV": -2.487, "slab_gap_eV": 3.929, "highest_filled_state_shares": {"O": 0.96, "Si": 0.02, "Hf": 0.0, "Ta": 0.02}, "lowest_empty_state_shares": {"O": 0.36, "Si": 0.0, "Hf": 0.12, "Ta": 0.52}, "threshold_shift_V": 0.8, "largest_force_left_eV_per_angstrom": 1.325, "dopants": {"Ta": {"effective_coordination_number": 4.95, "oxygen_bond_angstrom": 1.929, "share_of_its_oxygens_on_Si": 0.26, "share_of_its_oxygens_on_Hf": 0.49}}, "Si_O_Si_bridges": 42, "oxygens_on_one_Si": 12, "O_O_bonds": 0}, "structure_from_the_learned_potentials": {"cell_angstrom": [10.5, 10.5, 32.0], "elements": "O O O O O Si O Si O O O O Si O Si O Si O Si O O O O Si O Si Si Si O Si O O O Si O Si Si O Si Si O O Si O O Si O Si O O O O O O O Si Si O O O O Si O O O O O O Si O O Si O Hf O O O O Hf Hf O O Hf O O Hf O O Hf O Hf O O O O O Hf O Hf O O O O O O O Hf O O O Hf Hf Hf O O Hf O Hf Hf O O O Hf Hf Hf O O O O O O Hf Hf Hf O O Hf O O O O O O Hf O Ta O Ta O O O O Ta O O Ta O Ta O O O O O O O O Ta O Ta Ta O O Ta O O O O Ta O O O O O Ta Ta O", "tags": "000101110101011001100000000101101110000000101101110011000101111110111101122221211211221121212222121122221221211221121212221111222112111211111212111111111111111111111111111111111111111111", "positions_angstrom": [[1.98, 3.914, 8.258], [7.871, 2.614, 8.375], [5.545, 5.747, 6.879], [4.6, 7.645, 10.352], [4.013, 0.08, 6.299], [1.482, 1.21, 12.569], [0.677, 5.013, 10.426], [2.417, 4.104, 13.703], [9.98, 6.447, 5.498], [8.542, 2.102, 13.749], [4.756, 4.007, 8.647], [5.701, 0.787, 12.339], [0.583, 4.335, 8.987], [6.545, 9.342, 10.623], [3.285, 8.11, 11.186], [0.914, 9.46, 9.237], [7.845, 2.907, 6.76], [4.0, 3.998, 13.421], [2.063, 0.013, 9.846], [8.814, 4.104, 6.239], [8.344, 1.584, 5.925], [6.611, 7.559, 8.557], [1.002, 4.284, 5.844], [5.262, 9.753, 6.915], [1.362, 9.98, 6.723], [8.335, 0.04, 6.447], [10.143, 5.045, 6.338], [8.934, 1.189, 12.464], [5.351, 8.254, 6.292], [7.918, 5.924, 14.149], [10.45, 0.804, 12.777], [2.798, 0.661, 8.551], [1.743, 2.692, 13.197], [6.592, 9.947, 12.127], [2.351, 0.067, 13.354], [9.176, 7.733, 6.136], [5.084, 4.227, 7.078], [10.095, 8.07, 7.433], [2.203, 3.553, 6.669], [0.196, 9.522, 7.788], [6.27, 3.27, 6.51], [4.989, 9.603, 8.502], [7.188, 4.707, 11.518], [9.394, 0.018, 7.702], [8.717, 1.811, 10.965], [4.608, 4.221, 10.236], [2.123, 1.965, 6.364], [1.931, 5.623, 11.216], [8.127, 10.309, 12.432], [2.002, 7.19, 10.862], [6.756, 10.362, 6.787], [8.835, 9.25, 5.518], [3.357, 8.087, 12.804], [6.123, 8.908, 13.246], [10.26, 2.956, 9.16], [2.582, 0.539, 6.952], [6.294, 7.138, 7.009], [3.073, 9.615, 10.697], [7.734, 7.048, 6.328], [6.057, 0.016, 15.796], [8.275, 4.262, 10.406], [7.75, 2.889, 14.9], [6.734, 3.469, 12.477], [0.697, 8.43, 13.631], [1.67, 1.164, 10.935], [10.331, 5.324, 7.94], [5.857, 5.146, 10.723], [3.256, 4.986, 10.586], [8.749, 2.862, 9.734], [7.793, 5.803, 12.522], [3.7, 4.014, 6.261], [5.691, 8.528, 9.528], [5.92, 6.108, 19.215], [1.818, 7.306, 24.975], [5.315, 0.624, 26.502], [0.067, 0.937, 24.676], [5.314, 3.431, 26.44], [2.079, 4.731, 22.109], [8.818, 2.056, 24.97], [5.053, 0.344, 20.078], [8.396, 8.954, 18.976], [1.815, 0.624, 26.497], [3.746, 3.423, 22.262], [1.907, 7.275, 15.643], [5.319, 8.684, 26.448], [5.318, 7.308, 24.979], [3.533, 7.041, 20.962], [8.712, 10.181, 22.611], [3.568, 9.972, 26.074], [1.63, 7.479, 22.751], [0.069, 9.974, 26.072], [6.936, 0.173, 20.965], [3.567, 0.938, 24.682], [8.818, 5.871, 26.5], [5.313, 5.87, 26.502], [7.071, 8.716, 24.497], [8.748, 1.062, 21.053], [0.067, 6.19, 24.68], [1.639, 0.18, 17.476], [5.404, 2.245, 22.834], [1.816, 5.87, 26.495], [3.567, 6.191, 24.68], [1.814, 3.431, 26.435], [7.067, 6.192, 24.687], [5.242, 4.775, 22.761], [3.561, 3.46, 24.485], [0.065, 4.72, 26.064], [5.327, 9.15, 19.134], [0.067, 8.711, 24.494], [0.029, 4.831, 20.584], [0.373, 3.596, 22.236], [3.563, 4.72, 26.066], [5.316, 2.056, 24.973], [8.926, 2.579, 22.664], [4.572, 4.321, 20.444], [7.069, 9.974, 26.078], [7.378, 5.242, 21.481], [1.816, 2.056, 24.966], [6.994, 9.043, 22.366], [1.82, 8.682, 26.444], [8.816, 3.432, 26.439], [0.062, 3.462, 24.481], [1.562, 6.311, 20.744], [5.443, 6.191, 21.3], [10.356, 8.852, 22.401], [3.503, 0.428, 16.894], [7.065, 3.465, 24.487], [7.067, 0.941, 24.688], [8.819, 8.683, 26.452], [6.79, 7.766, 20.884], [3.622, 1.83, 20.951], [7.065, 4.721, 26.071], [6.932, 3.499, 22.403], [3.494, 8.515, 22.429], [8.763, 7.704, 22.877], [8.822, 0.625, 26.499], [7.821, 4.899, 19.555], [1.83, 2.233, 22.778], [5.317, 7.54, 22.914], [6.006, 1.288, 18.487], [2.087, 10.012, 22.352], [3.576, 8.714, 24.492], [0.072, 7.698, 20.708], [8.818, 7.31, 24.98], [0.466, 4.757, 17.246], [0.627, 3.61, 18.726], [0.553, 2.376, 20.588], [2.002, 5.818, 16.707], [1.332, 6.716, 18.717], [8.053, 4.465, 14.868], [4.861, 9.829, 21.867], [0.054, 10.492, 21.048], [6.78, 7.979, 18.799], [4.584, 2.832, 11.08], [1.092, 9.76, 15.788], [4.842, 1.414, 16.039], [3.789, 5.784, 17.414], [2.438, 8.904, 14.266], [2.677, 0.082, 19.536], [10.021, 7.602, 16.872], [8.537, 6.539, 18.854], [1.786, 5.296, 12.792], [6.685, 6.786, 14.72], [7.485, 2.773, 20.537], [0.488, 9.496, 18.535], [4.209, 8.658, 15.191], [1.852, 0.849, 21.04], [2.21, 4.552, 15.273], [9.948, 8.31, 15.103], [6.119, 8.62, 15.136], [6.519, 7.982, 16.99], [8.067, 2.25, 16.395], [7.664, 2.179, 18.226], [0.921, 2.009, 17.839], [4.373, 3.032, 17.241], [9.337, 6.653, 14.443], [6.517, 3.916, 18.318], [10.066, 7.916, 18.713], [6.146, 2.641, 14.82], [9.103, 3.608, 18.66], [8.831, 1.016, 19.029], [4.046, 1.583, 14.412], [2.439, 4.171, 19.011], [4.534, 4.4, 18.475], [5.146, 2.522, 12.913], [8.323, 9.111, 15.062]]}, "structure_after_r2SCAN": {"cell_angstrom": [10.5, 10.5, 32.0], "elements": "O O O O O Si O Si O O O O Si O Si O Si O Si O O O O Si O Si Si Si O Si O O O Si O Si Si O Si Si O O Si O O Si O Si O O O O O O O Si Si O O O O Si O O O O O O Si O O Si O Hf O O O O Hf Hf O O Hf O O Hf O O Hf O Hf O O O O O Hf O Hf O O O O O O O Hf O O O Hf Hf Hf O O Hf O Hf Hf O O O Hf Hf Hf O O O O O O Hf Hf Hf O O Hf O O O O O O Hf O Ta O Ta O O O O Ta O O Ta O Ta O O O O O O O O Ta O Ta Ta O O Ta O O O O Ta O O O O O Ta Ta O", "tags": "000101110101011001100000000101101110000000101101110011000101111110111101122221211211221121212222121122221221211221121212221111222112111211111212111111111111111111111111111111111111111111", "positions_angstrom": [[1.98, 3.914, 8.258], [7.871, 2.614, 8.375], [5.545, 5.747, 6.879], [4.647, 7.606, 10.299], [4.013, 0.08, 6.299], [1.596, 1.153, 12.51], [0.676, 4.999, 10.435], [2.516, 4.025, 13.66], [9.98, 6.447, 5.498], [8.697, 2.048, 13.607], [4.756, 4.007, 8.647], [5.813, 0.7, 12.352], [0.583, 4.335, 8.987], [6.598, 9.356, 10.543], [3.345, 8.049, 11.146], [0.914, 9.46, 9.237], [7.845, 2.907, 6.76], [4.092, 3.888, 13.368], [2.089, -0.023, 9.825], [8.814, 4.104, 6.239], [8.344, 1.584, 5.925], [6.611, 7.559, 8.557], [1.002, 4.284, 5.844], [5.262, 9.753, 6.915], [1.362, 9.98, 6.723], [8.335, 0.04, 6.447], [10.143, 5.045, 6.338], [9.071, 1.093, 12.355], [5.351, 8.254, 6.292], [8.001, 5.841, 14.043], [10.577, 0.69, 12.712], [2.798, 0.661, 8.551], [1.827, 2.615, 13.186], [6.712, 9.884, 12.05], [2.546, 0.033, 13.215], [9.176, 7.733, 6.136], [5.084, 4.227, 7.078], [10.095, 8.07, 7.433], [2.203, 3.553, 6.669], [0.196, 9.522, 7.788], [6.27, 3.27, 6.51], [4.989, 9.603, 8.502], [7.205, 4.672, 11.477], [9.394, 0.018, 7.702], [8.779, 1.723, 10.886], [4.635, 4.147, 10.234], [2.123, 1.965, 6.364], [1.96, 5.555, 11.215], [8.254, 10.22, 12.332], [2.072, 7.116, 10.854], [6.756, 10.362, 6.787], [8.835, 9.25, 5.518], [3.529, 8.004, 12.746], [6.272, 8.775, 13.117], [10.26, 2.956, 9.16], [2.582, 0.539, 6.952], [6.294, 7.138, 7.009], [3.081, 9.547, 10.663], [7.734, 7.048, 6.328], [6.359, -0.055, 15.638], [8.291, 4.209, 10.394], [7.927, 2.819, 14.77], [6.803, 3.445, 12.474], [0.876, 8.469, 13.523], [1.753, 1.164, 10.887], [10.331, 5.324, 7.94], [5.854, 5.103, 10.732], [3.259, 4.842, 10.623], [8.764, 2.824, 9.708], [7.833, 5.796, 12.432], [3.7, 4.014, 6.261], [5.707, 8.529, 9.493], [6.177, 6.109, 18.998], [1.91, 7.14, 24.704], [5.408, 0.457, 26.231], [0.16, 0.771, 24.405], [5.407, 3.264, 26.169], [2.101, 4.594, 21.926], [8.911, 1.89, 24.699], [5.084, 0.222, 19.685], [8.64, 8.936, 18.983], [1.908, 0.458, 26.226], [3.798, 3.294, 21.966], [2.104, 7.187, 15.451], [5.412, 8.518, 26.177], [5.411, 7.141, 24.708], [3.648, 6.88, 20.697], [8.752, 9.936, 22.31], [3.661, 9.806, 25.803], [1.76, 7.367, 22.533], [0.162, 9.808, 25.801], [6.966, 0.167, 20.735], [3.66, 0.772, 24.411], [8.91, 5.705, 26.229], [5.405, 5.704, 26.231], [7.164, 8.549, 24.226], [8.857, 0.884, 20.809], [0.16, 6.024, 24.409], [2.09, 0.023, 17.436], [5.454, 2.117, 22.554], [1.908, 5.704, 26.224], [3.66, 6.024, 24.409], [1.906, 3.265, 26.164], [7.159, 6.025, 24.416], [5.279, 4.634, 22.423], [3.653, 3.294, 24.214], [0.157, 4.554, 25.793], [5.544, 9.018, 18.895], [0.16, 8.545, 24.223], [-0.211, 4.78, 20.58], [0.404, 3.465, 22.029], [3.656, 4.554, 25.795], [5.409, 1.89, 24.702], [8.993, 2.36, 22.46], [4.766, 4.201, 20.035], [7.161, 9.807, 25.807], [7.463, 5.112, 21.319], [1.909, 1.889, 24.695], [6.933, 9.041, 22.104], [1.913, 8.516, 26.172], [8.908, 3.266, 26.168], [0.155, 3.295, 24.21], [1.762, 6.084, 20.439], [5.604, 6.091, 21.038], [10.413, 8.609, 22.157], [4.052, 0.359, 17.282], [7.158, 3.298, 24.216], [7.16, 0.775, 24.417], [8.912, 8.517, 26.181], [6.948, 7.692, 20.716], [3.662, 1.776, 20.603], [7.158, 4.555, 25.8], [7.012, 3.329, 22.125], [3.562, 8.386, 22.153], [8.955, 7.405, 22.643], [8.915, 0.458, 26.228], [8.39, 4.864, 19.549], [1.935, 2.086, 22.535], [5.379, 7.426, 22.64], [6.259, 1.265, 18.292], [2.238, 9.948, 22.278], [3.668, 8.548, 24.221], [0.308, 7.554, 20.436], [8.911, 7.144, 24.709], [0.741, 4.624, 17.098], [0.806, 3.382, 18.498], [0.633, 2.262, 20.388], [2.221, 5.791, 16.597], [1.518, 6.741, 18.408], [8.179, 4.401, 14.762], [4.923, 9.725, 21.547], [0.181, 10.346, 20.904], [7.072, 7.915, 18.635], [4.705, 2.74, 11.06], [1.625, 9.754, 15.715], [5.133, 1.321, 16.021], [3.997, 5.686, 17.298], [2.654, 8.9, 14.195], [2.866, -0.296, 19.557], [10.198, 7.706, 16.673], [8.784, 6.527, 18.655], [1.843, 5.221, 12.792], [6.796, 6.686, 14.68], [7.734, 2.7, 20.287], [0.645, 9.574, 18.382], [4.407, 8.673, 15.136], [1.946, 0.683, 20.924], [2.397, 4.459, 15.219], [10.064, 8.171, 14.848], [6.311, 8.572, 15.005], [6.902, 8.012, 16.825], [8.345, 2.194, 16.234], [7.911, 2.132, 18.062], [1.501, 1.894, 17.636], [4.758, 3.05, 17.085], [9.463, 6.522, 14.279], [7.044, 3.988, 18.103], [10.303, 7.954, 18.525], [6.323, 2.539, 14.751], [9.421, 3.487, 18.479], [9.077, 0.94, 18.815], [4.173, 1.479, 14.499], [2.195, 4.373, 19.29], [5.136, 4.468, 18.208], [5.258, 2.438, 12.889], [8.475, 9.017, 14.772]]}, "run_times": ["melt and quench of 2 cells with the learned potential PET-MAD, 64 runs (186 atoms): 2,757 to 5,511 s each on 4 vCPUs (AMD EPYC, Intel Xeon).", "r²SCAN relaxation, 128 runs (186 atoms): 140 to 1,916 s each on 16 vCPUs (AMD EPYC, Intel Xeon).", "HSE06 single point, 4 runs (186 atoms): 699 to 1,373 s each on 16 vCPUs (AMD EPYC, Intel Xeon)."]}